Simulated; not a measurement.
{"formula": "BaGe2As2", "space_group": "P4_2mc", "property": "point defect", "of": {"defect": "Ge vacancy", "site": ["Ge", "4e", 0.1633, 0.5, 0.6076]}, "method": {"name": "r²SCAN+rVV10 supercell at one k-point, searched from several starting structures in PBEsol, corrected for its size, and set against HSE06's band edges", "program": "VASP 6.6.1, with our DFT code for the band edges and the permittivity, and pydefect 0.10.1 for the correction", "known_error": "This sort of defect wasn't checked systematically, but donors' levels deeper than 0.1 eV were 0.4 eV from measured ones on average, and anion vacancies' 0.6 eV; formation energies were 0.5 eV off for Schottky and Frenkel pairs, nearly all in halides, and a like calculation of neutral oxygen vacancies was 0.8 eV off."}, "notes": ["Charges from +2 to −4 were calculated, in a supercell of 60 atoms whose images lie 11.1 Å apart. There, at one mean-value k-point, away from Γ, VASP relaxed 45 defect structures with PBEsol, and then, with r²SCAN+rVV10, the best at each charge that the defect held. A relaxation stops, often at its first step in the second functional, once it is predicted to gain under 4 meV more in the first or 8 meV in the second, and that gain is counted. One that runs out of steps may have up to 50 meV left. The size correction (after Kumagai and Oba) uses a static permittivity of 17 to 21 by axis. Of two sites it is on the one that is lowest at a charge of −2, by 0.20 eV in PBEsol. Its other charges were started only there, and on another site its levels may differ."], "caution": "Some of these results are doubtful; see the notes after them.", "values": {"host_band_gap_eV": 0.7, "stable_charges": [0], "transition_levels": [], "formation_energy_with_fermi_level_at_valence_band_top_eV": {"+2": 1.65, "+1": 1.48, "0": 1.32, "-2": 2.9, "-4": 4.23}, "formation_energy_with_fermi_level_in_mid_gap_eV": 1.32, "growth_for_these_energies": {"favours_the_defect": "most", "chemical_potentials_from_elements_at_0_K_eV": {"Ge": -0.1}, "in_equilibrium_with": ["solid BaAs₂ from the Materials Project"]}, "opposite_growth": {"chemical_potentials_from_elements_at_0_K_eV": {"Ge": 0.0}, "in_equilibrium_with": ["elemental Ge"], "adds_to_formation_energy_eV": 0.09}}, "structure": {"cell": {"a": 7.815, "c": 8.663}, "sites": [["Ba", "2a", 0, 0, 0], ["Ba", "2c", 0, 0.5, 0.023], ["Ge", "4e", 0.1633, 0.5, 0.6076], ["Ge", "4e", 0.3346, 0.5, 0.3673], ["As", "8f", 0.2307, 0.2457, 0.7555]], "relaxed_in": "r²SCAN+rVV10", "starting_structure": "a measured one from the Crystallography Open Database"}, "ground_state": {"method": "r²SCAN+rVV10", "program": "our DFT code", "energy_above_hull_meV_per_atom": 0, "magnetic_order": "none"}, "notes_on_the_results": {"notes": ["Aligned by the mean electrostatic potential, HSE06's valence-band top lies 0.15 eV below r²SCAN+rVV10's, and its conduction-band bottom 0.23 eV above r²SCAN+rVV10's, whose gap is 0.32 eV with the supercell's settings. Unless it is said below, a deep level stays put while those edges move, so its depth changes by that edge's shift.", "The defect is neutral at every Fermi level, with no level in the gap. No positive state was found to be stable in the gap (though the crossing (+1/0) lies only 0.16 eV inside the valence band). No negative state was found to be stable in the gap (though the crossing (0/−4) lies only 0.03 eV inside the conduction band).", "At a charge of 0, one As atom nearby moves 2.1 Å, into the empty site, and then has 1 As at 2.45 Å and 2 Ge at 2.52 to 2.58 Å.", "At a charge of −4 it or the atoms near it can rearrange, but the best such structure that was found misses being stable by 0.11 eV where it comes nearest: its 2 nearest As (at first 2.42 Å away) move about 0.05 Å outwards, and its 2 nearest Ge (at first 2.48 to 2.55 Å away) move by 0.3 to 0.6 Å inwards.", "At the higher charges, the vacancy's holes can bond the anions around it in many ways. So further starting structures brought those anions together, or moved one towards the empty site. The most promising new structures, if any, were also relaxed in r²SCAN+rVV10, and count where it finds them clearly lower. A still lower one isn't ruled out. Not every starting structure settled in the search for a distortion that traps a hole at a charge of −4, so a lower state at a charge of −3 may have been missed.", "The size correction reaches 1.7 eV, so the energy at a charge of −4 is less sure. At a charge of 0 it has in effect become As on Ge's site beside a vacancy of As. No barrier to that change was calculated, so a plain vacancy may persist, with other levels. Only the nearest neighbours are listed, so longer bonds may be left out.", "The remaining notes are on the crystal's structure and ground state.", "In r²SCAN+rVV10, a gap as narrow as this crystal's is often half the real one, or less."]}, "run_times": {"this_property": ["Our DFT code, r²SCAN single point, 2 runs (20 atoms): 18 s (3×3×3 k-mesh) and 43 s (5×5×5 k-mesh) on 4 vCPUs (AMD EPYC).", "Our DFT code, r²SCAN single point with band energies, 2 runs (20 atoms, 48 k-points): 18 s (bands at 16 k-points) and 30 s (bands at 46 k-points) on 16 vCPUs (AMD EPYC).", "Our DFT code, r²SCAN single point with band energies (20 atoms, 32 k-points, bands at 4 k-points): 26 s on 4 vCPUs (AMD EPYC).", "Our DFT code, HSE06 single point with band energies (20 atoms, 32 k-points, bands at 1 k-point): 2.2 min on 32 vCPUs (AMD EPYC).", "Our DFT code, r²SCAN DFPT Γ-point phonons, permittivity and Born charges with their ground state (20 atoms, 5×5×5 k-mesh, further k-points of its own for the field's response): 7.5 min on 16 vCPUs (AMD EPYC).", "pydefect, finite-size charge corrections, 41 runs: 2 to 3 s each on 4 vCPUs, summing to 1.7 min.", "Its runs, timed or not, include those on the perfect crystal, and any on an element, but not those behind its hull of competing phases."]}}